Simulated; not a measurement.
{"formula": "Zr5Pb3Se", "space_group": "P6_3/mcm", "property": "optical response and colour of a metal", "method": {"name": "r²SCAN", "program": "dft", "known_error": "In our tests on 21 metals, its reflectance near 633 nm missed the measured one by 4 percentage points in the median, but by 19 to 28 in copper, TiN and AuAl₂, and in an earlier test by 38 in VN."}, "notes": ["The spectrum is that of independent particles, without local fields or spin–orbit coupling. The free electrons' damping isn't calculated, but taken as 0.1 eV. The transitions between bands are smeared by 0.1 eV, and their lifetimes, which would smooth peaks and dips, are left out.", "A reflectance is a flat surface's at normal incidence, and the colour is that of its mirror reflection in daylight. They and ε are means over polarisations. The film is free-standing and has that mean ε, and the sunlight is AM1.5G. The sphere is far smaller than the wavelength, and a value for a range is a mean over photon energy.", "The lowest plasmon is taken as the first energy at which ε₁ rises through zero with an ε₂ under 2, or under 5 if that zero is sharp. The strongest peak of energy loss can lie far higher. Over 8 eV ε₁ often grazes zero, so the plasmon can be many eV wide, and another zero could have counted. Its energy hasn't been tested against measurement."], "values": {"unscreened_plasma_energy_of_free_electrons_eV": 2.28, "least_unscreened_plasma_energy_over_polarisations_eV": 1.94, "polarisation_of_plasmon_and_onset": "along c", "lowest_plasmon_eV": 16.26, "interband_onset_eV": null, "reflectance_percent": {"450 nm": 46, "550 nm": 44, "633 nm": 48, "650 nm": 48}, "permittivity_at_633_nm": {"ε1": 5.2, "ε2": 18}, "interband_ε2": {"0.5 eV": 56, "0.75 eV": 49, "1 eV": 29, "1.25 eV": 23, "1.5 eV": 20, "2 eV": 17, "3 eV": 16, "5 eV": 12}, "colour_CIELAB": {"L*": 73, "a*": 3, "b*": -1, "C*": 3}, "sunlight_absorbed_by_an_opaque_piece_percent": 49, "daylight_through_a_10_nm_film_percent": 28, "width_of_hyperbolic_range_eV": 0.0, "absorption_of_a_small_sphere_in_water_um2_per_um3": {"400 to 700 nm": 12, "700 to 1350 nm": 5.5}, "mean_interband_ε2_from_800_to_2500_nm": 35}, "structure": {"cell": {"a": 8.714, "c": 6.119}, "sites": [["Zr", "4d", "1/3", "2/3", 0], ["Zr", "6g", 0.261, 0, 0.25], ["Pb", "6g", 0.605, 0, 0.25], ["Se", "2b", 0, 0, 0]], "relaxed_in": "r²SCAN", "starting_structure": "a calculated one from the Open Quantum Materials Database"}, "ground_state": {"method": "r²SCAN", "program": "dft", "energy_above_hull_meV_per_atom": 0, "magnetic_order": "none"}, "notes_on_the_results": {"notes": ["The free electrons' plasma energy is 2.28 eV (1.9 across c and 2.8 along c). The plasmon is given for light polarised along c, where the crystal conducts best. That polarisation's ε₁ first rises through zero at 0.31 eV, but with an ε₂ of 60 that is too damped to count as a plasmon. The lowest zero that is sharp, or has little loss, is the plasmon at 16.26 eV.", "Up to 8 eV, the mean ε₂ of the transitions between bands has a local peak of 58 at 0.6 eV. For light polarised along c, the ε₂ of the transitions between bands is already over 1 at 0.3 eV, the lowest energy that is looked at, so no onset is given. A clear window, in which it stays under 1 just above the plasmon, is looked for only where the plasmon lies under 5 eV.", "At 633 nm, depending on the polarisation, it reflects 49% across c and 46% along c, a contrast of 3 points.", "The absorption of a small sphere of it in water has no strong, clear peak between 0.5 and 5 eV, but rises to 42 μm² per μm³ by 5 eV. The sphere's plasmon needs ε₁ near −3.5 and a small ε₂.", "From 3.75 eV to 4.42 eV, ε₁ is negative for one polarisation and positive for another, and that is the widest of several such stretches. But to count as hyperbolic it has to be larger in size than ε₂ in both, and no such range is 0.05 eV wide. Within that stretch it comes nearest at 3.92 eV, where ε is 4.5 + 15i across c and −2.3 + 15i along c."]}, "run_times": {"this_property": ["r²SCAN single point with independent-particle optics (18 atoms, 175 k-points, 282 bands, k·p interpolation between the k-points): 3.7 min on 4 vCPUs (AMD EPYC)."]}}